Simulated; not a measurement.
{"formula": "Sr5FeMo4O15", "space_group": "P1", "property": "electric field gradients and quadrupole couplings", "method": {"name": "r²SCAN+U (U = 2.5 eV on Fe and 2.7 eV on Mo)", "program": "dft", "known_error": "In our tests on 74 crystals, none a known magnet or with a U, 83 quadrupole couplings lay typically 10% from the measured ones, but small ones can be far off, and in four salts with nearly degenerate d orbitals Fe's Mössbauer splittings were mostly 1.6 to 3 times too large."}, "notes": ["The gradients are for atoms at rest. Vzz is the tensor's principal value of largest size. A coupling is the size of eQVzz/h, for the isotope's tabulated quadrupole moment Q (Stone, IAEA, INDC(NDS)-0833, 2021). A site's number counts its element's sites in the structure's order.", "The gradients are those of the magnetic state, whose order, uneven filling of the orbitals or slight distortion can give a site a gradient or an asymmetry that the structure's symmetry forbids. Where it makes a site's atoms differ, the largest is given. An NQR line leaves out the hyperfine field of that order, which would split it.", "The remaining notes are on the crystal's structure and ground state.", "The gap in r²SCAN+U may be too narrow, but a U on Mo or W can also open a gap in a crystal that is really a metal.", "r²SCAN+U can choose the wrong magnetic order, or give one to a crystal that really has none.", "With a U, an order of the d orbitals can distort a crystal far more than it really does."], "caution": "Some of these results are doubtful; see the notes after them.", "structure": {"cell": {"a": 5.603, "b": 6.922, "c": 8.972, "alpha": 74.31, "beta": 71.9, "gamma": 89.58}, "sites": [["Sr", "1a", 0, 0, 0], ["Sr", "1a", 0.19, 0.7935, 0.6219], ["Sr", "1a", 0.4032, 0.6024, 0.2022], ["Sr", "1a", 0.6022, 0.3908, 0.8129], ["Sr", "1a", 0.7939, 0.1873, 0.4192], ["Fe", "1a", 0.5899, 0.8951, 0.8144], ["Mo", "1a", 0.0015, 0.4961, 0.0117], ["Mo", "1a", 0.2027, 0.2918, 0.6107], ["Mo", "1a", 0.396, 0.0948, 0.2111], ["Mo", "1a", 0.7965, 0.6952, 0.4115], ["O", "1a", 0.036, 0.5153, 0.4967], ["O", "1a", 0.0566, 0.9212, 0.2913], ["O", "1a", 0.0997, 0.3932, 0.8131], ["O", "1a", 0.2396, 0.3201, 0.0999], ["O", "1a", 0.2868, 0.7053, 0.9079], ["O", "1a", 0.2962, 0.1875, 0.4095], ["O", "1a", 0.3874, 0.0833, 0.7116], ["O", "1a", 0.5078, 0.9941, 0.0142], ["O", "1a", 0.5267, 0.4704, 0.5243], ["O", "1a", 0.5359, 0.8559, 0.3347], ["O", "1a", 0.7091, 0.7894, 0.6007], ["O", "1a", 0.7291, 0.2757, 0.1258], ["O", "1a", 0.7835, 0.6814, 0.9151], ["O", "1a", 0.8887, 0.6008, 0.2192], ["O", "1a", 0.8913, 0.1029, 0.7037]], "relaxed_in": "r²SCAN+U (U = 2.5 eV on Fe and 2.7 eV on Mo)", "starting_structure": "a calculated one from the Materials Project"}, "values": {"sites": {"Sr1": {"Vzz_1e21_V_per_m2": 3.25, "asymmetry": 0.32, "isotope": "87Sr", "quadrupole_coupling_size_MHz": 24.0, "highest_NQR_line_MHz": 3.96}, "Sr2": {"Vzz_1e21_V_per_m2": 2.73, "asymmetry": 0.4, "isotope": "87Sr", "quadrupole_coupling_size_MHz": 20.1, "highest_NQR_line_MHz": 3.31}, "Sr3": {"Vzz_1e21_V_per_m2": 4.7, "asymmetry": 0.61, "isotope": "87Sr", "quadrupole_coupling_size_MHz": 34.6, "highest_NQR_line_MHz": 5.6}, "Sr4": {"Vzz_1e21_V_per_m2": -1.15, "asymmetry": 0.64, "isotope": "87Sr", "quadrupole_coupling_size_MHz": 8.48, "highest_NQR_line_MHz": 1.36}, "Sr5": {"Vzz_1e21_V_per_m2": 5.21, "asymmetry": 0.16, "isotope": "87Sr", "quadrupole_coupling_size_MHz": 38.4, "highest_NQR_line_MHz": 6.39}, "Fe": {"Vzz_1e21_V_per_m2": 3.03, "asymmetry": 0.21}, "Mo1": {"Vzz_1e21_V_per_m2": -6.96, "asymmetry": 0.6, "isotope": "95Mo", "quadrupole_coupling_size_MHz": 3.7, "highest_NQR_line_MHz": 1.05}, "Mo2": {"Vzz_1e21_V_per_m2": -11.2, "asymmetry": 0.16, "isotope": "95Mo", "quadrupole_coupling_size_MHz": 5.97, "highest_NQR_line_MHz": 1.78}, "Mo3": {"Vzz_1e21_V_per_m2": -7.78, "asymmetry": 0.75, "isotope": "95Mo", "quadrupole_coupling_size_MHz": 4.14, "highest_NQR_line_MHz": 1.14}, "Mo4": {"Vzz_1e21_V_per_m2": 5.45, "asymmetry": 0.96, "isotope": "95Mo", "quadrupole_coupling_size_MHz": 2.9, "highest_NQR_line_MHz": 0.772}, "O1": {"Vzz_1e21_V_per_m2": 3.71, "asymmetry": 0.13, "Vzz_axis": "towards a neighbouring Mo", "isotope": "17O", "quadrupole_coupling_size_MHz": 2.3, "highest_NQR_line_MHz": 0.687}, "O2": {"Vzz_1e21_V_per_m2": 4.58, "asymmetry": 0.4, "Vzz_axis": "towards a neighbouring Mo", "isotope": "17O", "quadrupole_coupling_size_MHz": 2.84, "highest_NQR_line_MHz": 0.826}, "O3": {"Vzz_1e21_V_per_m2": 5.28, "asymmetry": 0.09, "Vzz_axis": "towards a neighbouring Mo", "isotope": "17O", "quadrupole_coupling_size_MHz": 3.27, "highest_NQR_line_MHz": 0.979}, "O4": {"Vzz_1e21_V_per_m2": 3.1, "asymmetry": 0.64, "Vzz_axis": "towards a neighbouring Mo", "isotope": "17O", "quadrupole_coupling_size_MHz": 1.92, "highest_NQR_line_MHz": 0.54}, "O5": {"Vzz_1e21_V_per_m2": 3.19, "asymmetry": 0.08, "Vzz_axis": "along its bonds to Fe and Mo", "isotope": "17O", "quadrupole_coupling_size_MHz": 1.97, "highest_NQR_line_MHz": 0.591}, "O6": {"Vzz_1e21_V_per_m2": 3.77, "asymmetry": 0.72, "Vzz_axis": "towards a neighbouring Mo", "isotope": "17O", "quadrupole_coupling_size_MHz": 2.34, "highest_NQR_line_MHz": 0.647}, "O7": {"Vzz_1e21_V_per_m2": 3.25, "asymmetry": 0.13, "Vzz_axis": "along its bonds to Fe and Mo", "isotope": "17O", "quadrupole_coupling_size_MHz": 2.01, "highest_NQR_line_MHz": 0.601}, "O8": {"Vzz_1e21_V_per_m2": -3.96, "asymmetry": 0.9, "Vzz_axis": "at 89° to its shortest bond (to Mo)", "isotope": "17O", "quadrupole_coupling_size_MHz": 2.45, "highest_NQR_line_MHz": 0.66}, "O9": {"Vzz_1e21_V_per_m2": 3.73, "asymmetry": 0.26, "Vzz_axis": "towards a neighbouring Mo", "isotope": "17O", "quadrupole_coupling_size_MHz": 2.31, "highest_NQR_line_MHz": 0.683}, "O10": {"Vzz_1e21_V_per_m2": 4.57, "asymmetry": 0.92, "Vzz_axis": "towards a neighbouring Mo", "isotope": "17O", "quadrupole_coupling_size_MHz": 2.83, "highest_NQR_line_MHz": 0.757}, "O11": {"Vzz_1e21_V_per_m2": 1.54, "asymmetry": 0.43, "Vzz_axis": "towards a neighbouring Mo", "isotope": "17O", "quadrupole_coupling_size_MHz": 0.954, "highest_NQR_line_MHz": 0.277}, "O12": {"Vzz_1e21_V_per_m2": 4.19, "asymmetry": 0.89, "Vzz_axis": "towards a neighbouring Mo", "isotope": "17O", "quadrupole_coupling_size_MHz": 2.59, "highest_NQR_line_MHz": 0.698}, "O13": {"Vzz_1e21_V_per_m2": -3.81, "asymmetry": 0.97, "isotope": "17O", "quadrupole_coupling_size_MHz": 2.36, "highest_NQR_line_MHz": 0.626}, "O14": {"Vzz_1e21_V_per_m2": -2.15, "asymmetry": 0.99, "isotope": "17O", "quadrupole_coupling_size_MHz": 1.33, "highest_NQR_line_MHz": 0.352}, "O15": {"Vzz_1e21_V_per_m2": -4.21, "asymmetry": 0.91, "Vzz_axis": "at 89° to its shortest bond (to Mo)", "isotope": "17O", "quadrupole_coupling_size_MHz": 2.6, "highest_NQR_line_MHz": 0.699}}}, "ground_state": {"method": "r²SCAN+U", "program": "dft", "energy_above_hull_meV_per_atom": 11, "magnetic_order": "antiferromagnetic"}, "notes_on_the_results": {"notes": ["By Löwdin's projections, O10's p orbital along the axis of Vzz holds 1.58 electrons, and the two across it 1.70 each on average; O2's p orbital along the axis of Vzz holds 1.58 electrons, and the two across it 1.70 each on average; O3's p orbital along the axis of Vzz holds 1.57 electrons, and the two across it 1.72 each on average. These counts move charge from anions to cations, so they compare only between sites with like neighbours, and to about 0.03 electron. In our tests an imbalance of under 0.2 electron followed the gradient poorly.", "Where the asymmetry is near 1, Vzz's sign and axis say little.", "The remaining notes are on the crystal's structure and ground state.", "The crystal's relaxation began in space group C2/m with 25 atoms in the primitive cell, and didn't keep that symmetry.", "The electrons with a U may settle in several states, and this is the lowest that a search found in this cell."]}, "run_times": {"this_property": ["r²SCAN+U single point with electric field gradients (50 atoms, 72 k-points, spin-polarised): 9.0 min on 16 vCPUs (AMD EPYC).", "r²SCAN+U single point (50 atoms, 72 k-points, spin-polarised): 11 min on 16 vCPUs (AMD EPYC).", "Together these used 5.3 vCPU-hours."]}}